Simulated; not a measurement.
{"material": "amorphous SiO₂/largely crystalline HfO₂ with an oxide layer of 50% Nd and 50% U, at 3.6×10¹⁴ cations/cm²", "family": "thinner and thicker dipole layers between amorphous silica and largely crystalline hafnia", "design": {"dopant": "U", "codopant": "Nd", "share": 50, "cations": 4}, "added_cations_1e14_per_cm2": {"Nd": 1.81, "U": 1.81}, "method": "Learned potentials made this structure. NEP89 quenched the two films, and PET-MAD relaxed them, and then, with every mass set to 25 u, melted the middle of the stack at 5000 K, held it at 3200 K for 4.5 ps, cooled it to 1400 K in 9 ps and then to 100 K, and relaxed it. r²SCAN in our DFT code at 500 eV (PAW, Γ point, dipole correction) then relaxed it for up to 12 steps, towards 0.12 eV/Å. Atoms tagged 0 stayed where the potentials put them, and those tagged 2 moved as one body. The undoped stacks' and crystalline oxides' values were calculated beforehand in our DFT code, with the same PAW files. A threshold shift is the vacuum step of a blank, which is the same stack with a layer of HfO₂, less this stack's. The learned potential is poor for open 4f shells, so it melted La in place of Nd, and only the DFT relaxation tells the two apart. There Nd is trivalent, with its 4f electrons held in the core, so their levels are left out of the gap. The blank's layer has as many cations as this one. What HSE06 adds to the blank is taken from a blank with eight. No cell was tested for whether bonds still join the silica to the hafnia.", "check_against_measurements": "At this dose the method failed its check. With La, Al and Y, mean shifts from the blank were 0.165 V off, where predicting no shift gives 0.166, though the three came out in the measured order. From the stack with no layer, which wasn't the check's zero, they were 0.05 V off. The measured values were interpolated or scaled from other doses, and the other elements and quantities are unchecked at this one. No measured shift was compared for Nd. No measured shift was compared for U.", "limits": "There is no silicon channel, gate metal or fixed charge, and the layer was put at the interface by hand. The potentials have no explicit long-range electrostatics. PET-MAD's energies favour large dipoles more than r²SCAN's do, so it probably exaggerates differences between layers. The slab's free faces can set its gap. The melt's height is fixed by an assumed volume for each oxide, which the added thickness mostly repeats.", "note": "This is one small glass. Its step scatters from glass to glass by 0.6 to 1.2 V, depending on the layer, so only the mean of many is a prediction. A state's shares are as our DFT code divides it among the atoms, and another division would give other shares.", "caution": "Some of these results are doubtful; see the notes after them.", "zero_of_the_shifts": "The blank only adds HfO₂ to HfO₂, which should shift nothing, yet its vacuum step lies 0.21 ± 0.05 V from that of the stack with no layer, for an unknown cause. So the zero of these shifts is unsure by about that much, and those from the blank were mostly more negative than the measured ones.", "threshold_shift_of_all_cells_V": {"mean": -0.228, "standard_error": 0.063, "cells": 125, "mean_from_the_stack_with_no_layer": -0.016}, "r2SCAN": {"vacuum_step_hafnia_less_silica_eV": -0.849, "slab_gap_eV": 0.916, "highest_filled_state_shares": {"Si": 0.0, "O": 0.95, "Hf": 0.04, "U": 0.0, "Nd": 0.0}, "lowest_empty_state_shares": {"Si": 0.0, "O": 0.1, "Hf": 0.0, "U": 0.9, "Nd": 0.0}, "threshold_shift_V": -1.09, "largest_force_left_eV_per_angstrom": 0.058, "dopants": {"Nd": {"effective_coordination_number": 3.89, "oxygen_bond_angstrom": 2.324, "share_of_its_oxygens_on_Si": 0.38, "share_of_its_oxygens_on_Hf": 0.88}, "U": {"effective_coordination_number": 4.07, "oxygen_bond_angstrom": 2.017, "share_of_its_oxygens_on_Si": 0.44, "share_of_its_oxygens_on_Hf": 0.44}}, "Si_O_Si_bridges": 39, "oxygens_on_one_Si": 18, "O_O_bonds": 0}, "structure_from_the_learned_potentials": {"cell_angstrom": [10.5, 10.5, 28.0], "elements": "Si O O Si O O O O O O O O O O Si O O O O Si O Si O Si O O O Si O O Si O Si Si O O O O O Si O O Si Si Si Si Si O O O O O O Si Si O O O Si Si Si Si O O O O O O Si Si O O O O O Hf O O Hf Hf O O O Hf Hf O Hf O Hf O O Hf O O O O O O O O O O Hf Hf O Hf O Hf Hf Hf O O Hf O O O O O O O O Hf O O O O O O Hf O O Hf O Hf Hf O Hf O Hf Hf Hf O O O U U O O O O O Nd O O Nd O O", "tags": "0110000011001011011111110101001001100110111010111110011011000011000001101222211212122212221112222212212111211111211122111211212112221111222121221111111111111", "positions_angstrom": [[5.218, 5.362, 7.806], [2.68, 7.141, 11.51], [10.075, 2.178, 8.542], [4.324, 3.213, 5.917], [1.137, 1.319, 5.732], [6.629, 0.207, 5.935], [0.399, 10.289, 7.887], [4.559, 6.758, 7.247], [5.169, 8.115, 12.164], [2.623, 1.503, 12.29], [2.836, 3.386, 5.275], [2.194, 7.564, 6.463], [0.874, 8.372, 9.878], [7.838, 1.337, 8.052], [0.865, 3.044, 8.916], [7.569, 6.248, 11.935], [4.456, 1.588, 6.046], [9.01, 9.354, 9.463], [5.752, 3.233, 12.314], [9.322, 0.6, 16.286], [5.63, 5.639, 9.347], [4.575, 9.646, 9.202], [4.073, 10.347, 10.579], [6.647, 2.444, 13.433], [0.028, 6.51, 5.314], [9.715, 9.994, 12.006], [10.154, 7.907, 7.468], [1.364, 8.141, 11.427], [5.563, 3.87, 5.041], [4.366, 4.037, 7.339], [2.061, 2.825, 11.548], [4.326, 9.26, 6.094], [7.028, 4.199, 5.742], [9.226, 4.987, 8.92], [0.212, 7.536, 12.419], [3.38, 8.829, 8.459], [7.637, 2.713, 5.951], [8.579, 6.298, 9.582], [3.7, 4.256, 13.694], [1.472, 2.885, 6.011], [4.864, 5.719, 11.909], [7.293, 9.313, 11.306], [3.167, 5.423, 14.705], [0.607, 7.782, 6.144], [4.009, 7.015, 12.441], [0.201, 0.11, 6.265], [8.631, 10.153, 10.851], [9.236, 5.289, 14.854], [0.889, 3.599, 12.3], [6.948, 0.957, 12.903], [1.534, 5.495, 14.664], [1.792, 2.91, 7.603], [9.182, 0.542, 5.954], [4.461, 4.179, 12.276], [8.604, 2.134, 9.184], [9.522, 5.233, 7.364], [8.245, 3.718, 9.366], [1.617, 2.292, 10.095], [10.381, 8.952, 8.7], [7.81, 1.194, 6.45], [5.103, 0.162, 6.487], [3.623, 8.076, 7.033], [0.248, 4.504, 9.439], [8.44, 1.246, 10.518], [5.194, 0.178, 8.095], [0.514, 9.245, 5.43], [6.644, 5.122, 7.038], [0.252, 3.848, 5.538], [9.777, 5.136, 5.777], [3.242, 0.049, 12.008], [3.374, 3.728, 11.192], [8.309, 4.967, 5.055], [0.256, 0.426, 17.073], [5.486, 8.504, 21.135], [5.487, 5.785, 20.95], [1.989, 7.04, 22.532], [1.988, 5.786, 20.95], [9.632, 0.285, 14.74], [7.076, 8.712, 17.761], [5.484, 1.784, 22.524], [7.19, 4.409, 19.313], [3.734, 0.491, 22.888], [4.768, 2.133, 17.433], [7.235, 9.622, 21.42], [0.236, 4.377, 21.438], [1.983, 3.259, 21.142], [0.154, 8.787, 17.333], [7.233, 2.931, 22.958], [8.983, 1.784, 22.526], [8.986, 3.262, 21.145], [7.919, 3.36, 13.844], [2.112, 5.956, 18.867], [5.495, 10.008, 17.614], [7.235, 8.186, 22.954], [1.979, 0.536, 20.937], [8.99, 5.79, 20.956], [8.983, 0.537, 20.937], [1.988, 8.506, 21.134], [2.004, 2.322, 18.406], [0.234, 2.931, 22.959], [5.484, 0.533, 20.936], [7.288, 6.971, 18.842], [3.736, 4.374, 21.43], [1.886, 0.436, 18.68], [3.923, 6.984, 19.02], [3.887, 8.59, 17.781], [3.737, 8.188, 22.953], [5.651, 5.782, 18.436], [6.286, 9.619, 13.142], [7.979, 3.848, 15.893], [6.555, 4.777, 16.837], [3.757, 4.513, 18.996], [5.487, 7.038, 22.533], [7.31, 9.819, 19.333], [3.001, 2.118, 15.598], [8.357, 1.877, 16.602], [7.233, 0.49, 22.893], [3.739, 5.743, 22.905], [3.495, 9.813, 19.318], [5.783, 2.314, 14.824], [1.569, 4.885, 17.262], [3.737, 9.622, 21.416], [9.679, 7.082, 17.703], [2.843, 10.135, 16.848], [7.237, 5.743, 22.91], [7.834, 8.607, 13.912], [8.987, 8.509, 21.142], [0.442, 9.572, 19.213], [8.878, 5.554, 18.868], [5.486, 3.258, 21.139], [0.244, 5.744, 22.914], [1.983, 1.784, 22.525], [0.102, 7.978, 15.401], [3.169, 3.448, 17.282], [9.699, 9.036, 13.776], [4.243, 10.362, 13.275], [0.238, 9.624, 21.418], [0.231, 0.489, 22.894], [8.989, 7.041, 22.539], [0.162, 5.899, 16.104], [7.236, 4.376, 21.436], [9.372, 4.516, 17.184], [3.734, 2.932, 22.954], [0.241, 8.187, 22.952], [4.411, 0.846, 15.583], [6.714, 7.085, 10.541], [3.689, 6.848, 14.02], [0.265, 5.069, 19.436], [8.649, 9.64, 16.848], [5.797, 10.091, 15.168], [1.997, 9.513, 12.045], [9.871, 5.136, 12.68], [1.867, 7.635, 17.63], [3.822, 5.084, 16.13], [6.362, 1.422, 18.878], [5.71, 8.431, 9.433], [5.51, 7.478, 17.14]]}, "structure_after_r2SCAN": {"cell_angstrom": [10.5, 10.5, 28.0], "elements": "Si O O Si O O O O O O O O O O Si O O O O Si O Si O Si O O O Si O O Si O Si Si O O O O O Si O O Si Si Si Si Si O O O O O O Si Si O O O Si Si Si Si O O O O O O Si Si O O O O O Hf O O Hf Hf O O O Hf Hf O Hf O Hf O O Hf O O O O O O O O O O Hf Hf O Hf O Hf Hf Hf O O Hf O O O O O O O O Hf O O O O O O Hf O O Hf O Hf Hf O Hf O Hf Hf Hf O O O U U O O O O O Nd O O Nd O O", "tags": "0110000011001011011111110101001001100110111010111110011011000011000001101222211212122212221112222212212111211111211122111211212112221111222121221111111111111", "positions_angstrom": [[5.218, 5.362, 7.806], [2.814, 7.238, 11.357], [10.083, 2.179, 8.528], [4.324, 3.213, 5.917], [1.137, 1.319, 5.732], [6.629, 0.207, 5.935], [0.399, 10.289, 7.887], [4.559, 6.758, 7.247], [5.303, 8.131, 12.166], [2.743, 1.55, 12.254], [2.836, 3.386, 5.275], [2.194, 7.564, 6.463], [0.903, 8.41, 9.866], [7.838, 1.337, 8.052], [0.872, 3.038, 8.917], [7.688, 6.394, 11.952], [4.456, 1.588, 6.046], [9.006, 9.336, 9.453], [5.925, 3.333, 12.267], [9.565, 0.757, 16.247], [5.702, 5.676, 9.326], [4.59, 9.636, 9.194], [4.126, 10.333, 10.578], [6.788, 2.534, 13.417], [0.028, 6.51, 5.314], [9.809, 9.987, 11.953], [10.154, 7.907, 7.468], [1.462, 8.196, 11.388], [5.563, 3.87, 5.041], [4.366, 4.037, 7.339], [2.213, 2.859, 11.467], [4.326, 9.26, 6.094], [7.028, 4.199, 5.742], [9.233, 4.967, 8.914], [0.358, 7.537, 12.402], [3.38, 8.829, 8.459], [7.637, 2.713, 5.951], [8.58, 6.285, 9.578], [3.697, 4.263, 13.45], [1.472, 2.885, 6.011], [4.963, 5.766, 11.789], [7.337, 9.36, 11.302], [3.193, 5.397, 14.5], [0.607, 7.782, 6.144], [4.1, 7.059, 12.337], [0.201, 0.11, 6.265], [8.685, 10.165, 10.839], [9.352, 5.453, 14.853], [1.104, 3.716, 12.215], [7.069, 1.034, 12.9], [1.552, 5.478, 14.517], [1.792, 2.91, 7.603], [9.182, 0.542, 5.954], [4.588, 4.197, 12.112], [8.615, 2.135, 9.171], [9.522, 5.233, 7.364], [8.239, 3.715, 9.343], [1.642, 2.279, 10.076], [10.381, 8.952, 8.7], [7.81, 1.194, 6.45], [5.103, 0.162, 6.487], [3.623, 8.076, 7.033], [0.249, 4.496, 9.437], [8.496, 1.255, 10.513], [5.194, 0.178, 8.095], [0.514, 9.245, 5.43], [6.644, 5.122, 7.038], [0.252, 3.848, 5.538], [9.777, 5.136, 5.777], [3.332, 0.079, 12.019], [3.57, 3.665, 10.991], [8.309, 4.967, 5.055], [0.504, 0.606, 17.021], [5.796, 8.723, 21.13], [5.797, 6.004, 20.946], [2.299, 7.259, 22.528], [2.298, 6.005, 20.946], [9.853, 0.42, 14.692], [7.348, 8.918, 17.741], [5.794, 2.003, 22.519], [7.492, 4.638, 19.321], [4.044, 0.71, 22.884], [4.96, 2.268, 17.418], [7.545, 9.841, 21.416], [0.546, 4.596, 21.434], [2.293, 3.478, 21.137], [0.496, 8.983, 17.296], [7.542, 3.15, 22.954], [9.292, 2.003, 22.522], [9.295, 3.482, 21.141], [8.052, 3.443, 13.866], [2.383, 6.151, 18.857], [5.752, 10.231, 17.575], [7.545, 8.405, 22.95], [2.289, 0.755, 20.933], [9.3, 6.009, 20.952], [9.292, 0.756, 20.933], [2.298, 8.725, 21.13], [2.202, 2.537, 18.359], [0.543, 3.15, 22.955], [5.794, 0.752, 20.932], [7.622, 7.182, 18.794], [4.045, 4.593, 21.426], [2.162, 0.663, 18.716], [4.207, 7.179, 19.087], [4.152, 8.758, 17.849], [4.047, 8.407, 22.949], [5.954, 5.986, 18.502], [6.407, 9.696, 13.148], [8.155, 4.023, 15.893], [6.706, 4.895, 16.866], [4.032, 4.722, 18.906], [5.796, 7.257, 22.529], [7.576, 10.031, 19.302], [3.194, 2.209, 15.596], [8.582, 2.026, 16.564], [7.542, 0.709, 22.889], [4.049, 5.962, 22.901], [3.811, 10.068, 19.323], [5.866, 2.403, 14.773], [1.821, 5.148, 17.208], [4.046, 9.842, 21.412], [10.057, 7.253, 17.72], [3.074, 10.282, 16.864], [7.546, 5.962, 22.906], [8.007, 8.741, 13.929], [9.296, 8.728, 21.138], [0.747, 9.774, 19.184], [9.194, 5.759, 18.882], [5.796, 3.477, 21.135], [0.554, 5.962, 22.909], [2.292, 2.003, 22.521], [0.346, 8.102, 15.371], [3.402, 3.63, 17.237], [9.868, 9.152, 13.777], [4.358, 10.393, 13.265], [0.547, 9.843, 21.414], [0.541, 0.708, 22.89], [9.298, 7.26, 22.534], [0.333, 6.04, 16.084], [7.545, 4.596, 21.431], [9.564, 4.701, 17.177], [4.043, 3.151, 22.95], [0.55, 8.406, 22.948], [4.597, 0.945, 15.64], [6.776, 7.099, 10.534], [3.684, 6.848, 13.874], [0.574, 5.231, 19.422], [8.925, 9.788, 16.814], [5.967, 10.183, 15.152], [2.066, 9.554, 12.07], [10.155, 5.253, 12.756], [2.201, 7.856, 17.656], [3.929, 5.057, 15.867], [6.566, 1.568, 18.879], [5.736, 8.432, 9.428], [5.769, 7.661, 17.182]]}, "notes_on_the_results": {"known_limit": "Where our DFT code holds a lanthanide's 4f shell in the core, it uses pslibrary's PAW files with an added f projector. That projector was set by agreement with VASP, so a repeat in VASP isn't wholly independent. "}, "run_times": ["melt and quench of 2 cells with the learned potential PET-MAD, 64 runs (157 atoms): 1,991 to 5,179 s each on 4 vCPUs (AMD EPYC, Intel Xeon).", "r²SCAN relaxation in our DFT code, 126 runs (157 atoms): 367 to 2,082 s each on 16 vCPUs (AMD EPYC, Intel Xeon).", "HSE06 single point in our DFT code, 4 runs (157 atoms): 545 to 947 s each on 16 vCPUs (AMD EPYC)."]}